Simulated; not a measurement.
{"formula": "RbTlCaBr4", "space_group": "I4mm", "property": "electric field gradients and quadrupole couplings", "method": {"name": "r²SCAN+rVV10", "program": "dft", "known_error": "In our tests on 74 crystals, 83 quadrupole couplings of various elements lay typically 10% from the measured ones, and within 25% four times in five, though small ones can be far off."}, "notes": ["The gradients are for atoms at rest. Vzz is the tensor's principal value of largest size. A coupling is the size of eQVzz/h, for the isotope's tabulated quadrupole moment Q (Stone, IAEA, INDC(NDS)-0833, 2021). A site's number counts its element's sites in the structure's order.", "Spin–orbit coupling is left out, which can move the gradients at and beside Tl. In our tests it moved some heavy elements' by next to nothing, and Bi's in Bi₂Se₃ by over half.", "We haven't compared a gradient at Tl with measurement, so the known error doesn't cover it.", "The remaining notes are on the crystal's structure and ground state.", "Without spin–orbit coupling, the gap in r²SCAN+rVV10 of a halide of Tl or Pb is typically about 10% too narrow.", "With spin–orbit coupling a gap in r²SCAN+rVV10 is usually too narrow, so it needn't be nearer the real one than the gap without."], "caution": "Some of these results are doubtful; see the notes after them.", "structure": {"cell": {"a": 5.556, "c": 16.797}, "sites": [["Rb", "2a", 0, 0, 0], ["Tl", "2a", 0, 0, 0.2792], ["Ca", "2a", 0, 0, 0.6376], ["Br", "2a", 0, 0, 0.4655], ["Br", "2a", 0, 0, 0.8055], ["Br", "4b", 0, 0.5, 0.1371]], "relaxed_in": "r²SCAN+rVV10", "starting_structure": "a calculated one from the Alexandria database"}, "values": {"sites": {"Rb": {"Vzz_1e21_V_per_m2": -2.54, "asymmetry": 0.0, "isotope": "87Rb", "quadrupole_coupling_size_MHz": 8.18, "highest_NQR_line_MHz": 4.09}, "Tl": {"Vzz_1e21_V_per_m2": -12.2, "asymmetry": 0.0}, "Ca": {"Vzz_1e21_V_per_m2": -0.189, "asymmetry": 0.0, "isotope": "43Ca", "quadrupole_coupling_size_MHz": 0.186, "highest_NQR_line_MHz": 0.04}, "Br1": {"Vzz_1e21_V_per_m2": 8.23, "asymmetry": 0.0, "Vzz_axis": "along c (along its bonds to Ca and Tl)", "isotope": "79Br", "quadrupole_coupling_size_MHz": 61.5, "highest_NQR_line_MHz": 30.7}, "Br2": {"Vzz_1e21_V_per_m2": 1.13, "asymmetry": 0.0, "Vzz_axis": "along c (towards a neighbouring Ca)", "isotope": "79Br", "quadrupole_coupling_size_MHz": 8.4, "highest_NQR_line_MHz": 4.2}, "Br3": {"Vzz_1e21_V_per_m2": 4.51, "asymmetry": 0.83, "Vzz_axis": "at right angles to c (towards a neighbouring Ca)", "isotope": "79Br", "quadrupole_coupling_size_MHz": 33.7, "highest_NQR_line_MHz": 18.7}}}, "ground_state": {"method": "r²SCAN+rVV10", "program": "dft", "energy_above_hull_meV_per_atom": 69, "magnetic_order": "none"}, "notes_on_the_results": {"notes": ["By Löwdin's projections, Br1's p orbital along the axis of Vzz holds 1.77 electrons, and the two across it 1.91 each on average; Br2's p orbital along the axis of Vzz holds 1.85 electrons, and the two across it 1.87 each on average; Br3's p orbital along the axis of Vzz holds 1.79 electrons, and the two across it 1.86 each on average. These counts move charge from anions to cations, so they compare only between sites with like neighbours, and to about 0.03 electron. In our tests an imbalance of under 0.2 electron followed the gradient poorly.", "Where the asymmetry is near 1, Vzz's sign and axis say little."]}, "run_times": {"this_property": ["r²SCAN+rVV10 single point with electric field gradients (7 atoms, 147 k-points): 25 s on 4 vCPUs (Intel Xeon).", "r²SCAN+rVV10 single point (7 atoms, 147 k-points): 27 s on 4 vCPUs (Intel Xeon).", "Together these used 3.5 vCPU-minutes."]}}